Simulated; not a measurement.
{"formula": "Sr2NF", "space_group": "Fd-3m", "property": "pair of antisites", "of": {"defect": "F and N on each other's sites", "charge": 0}, "method": {"name": "r²SCAN supercell, relaxed in a fixed cell", "program": "dft", "known_error": "It wasn't checked against measurement; in our tests larger cells changed it by up to 0.52 eV, and may change it by more where the two atoms aren't neighbours or leave their sites."}, "notes": ["Two nearby atoms of unlike elements, from among F and N, were exchanged in a supercell of 64 atoms that repeats every 10.6 Å, and all atoms were relaxed in the fixed cell.", "Only the neutral defect was calculated, though in a crystal with a gap a charged one may cost less.", "The remaining notes are on the crystal's structure and ground state.", "The gap in r²SCAN is typically 20 to 30% too narrow, by our tests."], "caution": "Some of these results are doubtful; see the notes after them.", "structure": {"origin_choice": 2, "cell": {"a": 10.644}, "sites": [["Sr", "32e", 0.2411, 0.2411, 0.2411], ["N", "16c", 0, 0, 0], ["F", "16d", 0.5, 0.5, 0.5]], "relaxed_in": "r²SCAN", "starting_structure": "a calculated one from the Open Quantum Materials Database"}, "values": {"energy_to_exchange_two_nearby_atoms_eV": 0.8}, "ground_state": {"method": "r²SCAN", "program": "dft", "energy_above_hull_meV_per_atom": 0, "magnetic_order": "none"}, "notes_on_the_results": {"notes": ["The pair is F–N (3.76 Å), whose exchange takes 0.80 eV.", "The mean distance to the atoms that were nearest to each site goes from 2.76 to 2.63 Å with N on F's site (6 Sr) and from 2.57 to 2.71 Å with F on N's site (6 Sr).", "The crystal's gap in r²SCAN is 1.75 eV, and the swap leaves 6.0 electrons in it, about 0.3 eV above the valence band (from 0.1 to 0.6 eV in this cell).", "A learned potential (PET-OMat) gave DFT its first guess, and found no other low minimum by pushing the atoms around this pair, leaving aside any in which it goes back. The relaxation kept any symmetry that the pair has, which may be all that stops its atoms from going back."]}, "run_times": {"this_property": ["The learned potential PET-OMat, relaxations of a supercell with an antisite pair (64 atoms, 1 defect position): 21 s on 16 vCPUs (Intel Xeon).", "r²SCAN relaxation in a fixed cell, 2 runs (64 atoms, 4 k-points, 4 steps): 16 to 22 s each on 16 vCPUs (Intel Xeon).", "r²SCAN single point, 3 runs (64 atoms): from 18 s (4 k-points, spin-polarised) to 40 s (3×3×3 k-mesh) on 16 vCPUs (AMD EPYC), summing to 78 s.", "r²SCAN single point, 2 runs (16 atoms): 6 s (16 k-points) and 9 s (108 k-points) on 4 vCPUs (AMD EPYC).", "Together these used 38 vCPU-minutes.", "Its runs, timed or not, include those on the perfect crystal."]}}